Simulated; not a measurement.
{"fragment": "MoO2(acac)2", "formula": "MoC10H14O6", "covered_by": "Si*, 20 in the cell, or 11.4 a nm²", "abbreviations": {"acac": "acetylacetonate, C5H7O2"}, "face": "Mo(110)", "about": "Part of a network of reactions for the thermal atomic layer deposition of Mo on itself. The slab was cut from the crystal at rev-vdW-DF2's lattice (a = 3.149 Å), and is 6.7 Å thick, with its lowest 50% of atoms held. In rev-vdW-DF2's tests of this slab with Cl, CO and an adatom, a finer k-mesh than the energies' moved an energy of adsorption by up to 0.03 eV (1.5%), a wider cell (where the site was the same) by 0.02 eV (0.8%), and more held layers by 0.02 eV (0.9%), where the percentages are of those energies' mean size. ", "method": "Plane-wave PAW DFT in our DFT code. rev-vdW-DF2 made the structures and vibrations, from starts that learned potentials proposed, and r²SCAN+rVV10, optB88-vdW and RPBE are single points on those structures. optB88-vdW is close kin to rev-vdW-DF2, so their agreement shows little. RPBE has no dispersion, so it binds large fragments too weakly, to the slab and to each other. A star marks what is adsorbed. Energies are electronic, with no zero-point energy unless they say so. PET-MAD ran with D3 dispersion. The slab is Mo100, with its lowest 50 atoms held, in a cell of 1.75 nm² by 30 Å, with a dipole correction. Its k-mesh is 2×2 shifted for structures and 3×3 for energies, which are extrapolated from a Gaussian smearing of 0.2 eV. Each energy had a search for lower electronic states. rev-vdW-DF2's also tested for a magnet, and the other methods have spin only where it found one. In a bond or a structure the slab's atoms are marked (s) and the layer's (l), and z is from the slab's highest atom under the layer alone. Atoms count as bonded within 1.22 times the sum of their covalent radii plus 0.1 Å, and hollows of different stacking aren't told apart. Wavenumbers are with the slab held still, so by the reduced mass the stretch of a bond to one of its atoms is too low, by up to about half where that atom is much the lighter. The layer is held still too, so the stretch of a heavy atom's bond to one of its light atoms can be several times too low. The layer serves as the surface. Its atoms stay near their places in the lowest arrangement found in which all touch the slab, and none of the slab's moves by over about 1.8 Å. Each energy is taken against that layer alone. Whatever the equation names is added to the whole layer. Whether such a layer would form, or last at a process's temperature, isn't tested here.", "the_layer_alone_in_rev-vdW-DF2": {"copies_by_their_bonds": {"Si to 3 Mo": 12, "Si to 4 Mo": 8}, "contacts_of_bonding_length_between_copies": {"Si–Si": 28}}, "known_errors": ["Against 9 binding energies of H, O and small molecules on Ru, Rh and Ir, derived from measurements, the mean absolute error was 0.33 eV (29% of the mean size) in rev-vdW-DF2, 0.49 (43%) in r²SCAN+rVV10, 0.33 (29%) in optB88-vdW and 0.29 (25%) in RPBE. In rev-vdW-DF2, all of them were too strong. RPBE's error is mostly that of NH₃ and two alkanes, which it binds too weakly or not at all. In rev-vdW-DF2, 7 differences between them of over 0.2 eV (0.61 on average) were 25% off, and 100% had the right sign. So rev-vdW-DF2 missed our pass mark (0.2 eV and 25%, with differences under 50% off and 85% right in sign). Trends between faces are barely tested. No measured case had a halogen, a precursor or a large ligand, or was on Mo or a compound.", "In all 26 whole reactions that were checked against tabulated enthalpies (of metal halides, carbonyls and RuO₄), all four methods put the way from the gaseous precursor to the film too far uphill, by a mean 1.6 to 1.9 eV a molecule (47% to 57% of the mean size). Their spread doesn't show this error, and how it's shared among the steps is unknown.", "That check is of clean faces. Among spectators only two values were checked, water's binding among O on Ru and CO's barrier to burning among O on Rh (with 0.44 of a layer, against the measured 0.5), and the mean absolute error was 0.18 eV (20% of the mean size) in rev-vdW-DF2, 0.33 (37%) in r²SCAN+rVV10, 0.18 (21%) in optB88-vdW and 0.27 (30%) in RPBE. These are too few for a pass.", "A lower arrangement may exist. A fragment that is no step's reactant has seldom had such a start.", "Of 161 random states and tops on covered faces, a search twice as long from another seed found one lower by over 0.1 eV for 29 (18%), by 1.12 eV at most, and only a higher one for 25. It found one for 1 of the 2 that had none.", "In 14 random cases with no spin in the narrower cells, VASP's r²SCAN+rVV10 gave the saddles' heights over their two ends within 0.008 eV of this program's on average (1.0% of their mean size), and 0.04 eV at worst."], "search": "The learned potential PET-MAD relaxed 112 starts, and then 96 changes to the lowest. The starts brought the free molecule down onto the layer, so a lower form may lie behind a barrier. Another learned potential relaxed the lowest again, with more starts. DFT relaxed 4 of the proposed structures.", "reaction": "MoO2(acac)2(g) → MoO2(acac)2*", "its_energy_eV": {"covered": {"rev-vdW-DF2": -3.14, "r²SCAN+rVV10": -3.9, "optB88-vdW": -3.35, "RPBE": -1.62, "range": "2.28 eV, 76% of their mean size (0.76 eV without RPBE)", "signs": "agree"}, "clean": {"rev-vdW-DF2": -6.0, "r²SCAN+rVV10": -6.67, "optB88-vdW": -5.95, "RPBE": -2.74}}, "rise_from_the_clean_face_eV": {"rev-vdW-DF2": 2.86, "r²SCAN+rVV10": 2.76, "optB88-vdW": 2.6, "RPBE": 1.12, "range": "1.74 eV, 75% of their mean size (0.26 eV without RPBE)", "signs": "agree"}, "in_rev-vdW-DF2": {"bonded": "O to 1 Si (×2)", "bonded_on_the_clean_face": "Mo to 4 Mo; C to 1 Mo (×2); C to 3 Mo; H to 1 Mo; O to 1 Mo; O to 3 Mo (×2)", "bonds_to_the_slab_Å": {"O30–Si(l)": [1.64], "O31–Si(l)": [1.64]}, "own_bonds_Å": {"C2–C6": 1.5, "Mo1–O7": 2.03, "C6–O7": 1.29, "C6–C8": 1.4, "C8–C10": 1.4, "C10–C11": 1.5, "Mo1–O15": 2.01, "C10–O15": 1.3, "C16–C20": 1.49, "Mo1–O21": 2.0, "C20–O21": 1.3, "C20–C22": 1.4, "C22–C24": 1.4, "C24–C25": 1.5, "Mo1–O29": 2.03, "C24–O29": 1.29, "Mo1–O30": 1.95, "Mo1–O31": 1.95}, "bader_charge_e": -1.58, "bader_charges_e": {"Mo1": 2.37, "C2": 0.02, "C6": 0.72, "O7": -1.12, "C8": -0.04, "C10": 0.71, "C11": 0.01, "O15": -1.12, "C16": 0.01, "C20": 0.71, "O21": -1.12, "C22": -0.04, "C24": 0.72, "C25": 0.02, "O29": -1.13, "O30": -1.36, "O31": -1.36}, "work_function_eV": {"the_layer_alone": 5.12, "with_it": 3.76}, "moment_of_the_cell_μB": 1.76, "structure_Å": "Mo1 0.00 0.00 4.95; C2 -0.06 -3.46 7.58; H3 -0.83 -4.07 8.07; H4 0.65 -3.08 8.33; H5 0.51 -4.10 6.89; C6 -0.65 -2.32 6.81; O7 0.21 -1.49 6.31; C8 -2.03 -2.17 6.66; H9 -2.68 -2.89 7.16; C10 -2.64 -1.14 5.92; C11 -4.13 -0.99 5.88; H12 -4.49 -1.26 4.87; H13 -4.63 -1.63 6.62; H14 -4.40 0.06 6.04; O15 -1.97 -0.28 5.22; C16 4.22 0.54 5.72; H17 4.58 0.96 4.76; H18 4.81 0.97 6.54; H19 4.39 -0.55 5.66; C20 2.77 0.82 5.87; O21 1.99 0.20 5.03; C22 2.29 1.72 6.83; H23 3.02 2.23 7.45; C24 0.93 2.01 7.04; C25 0.50 3.04 8.04; H26 1.35 3.45 8.60; H27 -0.02 3.86 7.51; H28 -0.22 2.59 8.74; O29 -0.03 1.43 6.39; O30 0.09 -1.35 3.55; O31 -0.30 1.31 3.54; Si(l) -0.69 -1.58 2.12; Si(l) -0.39 1.42 1.91"}, "notes": ["MoO2(acac)2* is bound differently on the clean face (Mo to 4 Mo; C to 1 Mo (×2); C to 3 Mo; H to 1 Mo; O to 1 Mo; O to 3 Mo (×2)), so the two faces' values are of unlike states."], "doubts": ["Some of these results are doubtful; see the notes after them."], "notes_on_the_results": {"doubts": ["In rev-vdW-DF2 1 of 4 starts of MoO2(acac)2* on the clean face didn't stay as they were. The lowest of those became MoO(acac)2* + O*, 0.04 eV below the given state, which may be short-lived."]}, "run_times": ["a search for a fragment's layers with the learned potential PET-MAD (137 atoms): 3,176 s on 16 vCPUs (AMD EPYC).", "anneals by molecular dynamics, and relaxations with a learned potential, and not DFT (120 atoms): 84 s on one shared H100.", "relaxations with a learned potential, and not DFT, 2 runs (120 to 151 atoms): 1 to 54 s each on one shared H100.", "rev-vdW-DF2 relaxation of a slab in our DFT code, 9 runs (120 to 151 atoms): 150 to 2,282 s each on 16 vCPUs (AMD EPYC, Intel Xeon).", "rev-vdW-DF2 single point on a slab in our DFT code, with a search for lower electronic states, 2 runs (120 atoms): 283 to 469 s each on 16 vCPUs (AMD EPYC, Intel Xeon).", "a search for a fragment's poses with the learned potential PET-MAD (151 atoms): 3,599 s on 16 vCPUs (Intel Xeon).", "a run of our DFT code that needed more memory (120 atoms): 296 s on 16 vCPUs (Intel Xeon).", "rev-vdW-DF2 single point on a slab in our DFT code, with a search for lower electronic states, 2 runs (120 to 151 atoms): 638 to 1,126 s each on 32 vCPUs (Intel Xeon).", "r²SCAN+rVV10 single point on a slab in our DFT code, with a search for lower electronic states (120 atoms): 301 s on 16 vCPUs (AMD EPYC).", "optB88-vdW single point on a slab in our DFT code, with a search for lower electronic states (120 atoms): 123 s on 16 vCPUs (AMD EPYC).", "RPBE single point on a slab in our DFT code, with a search for lower electronic states (120 atoms): 168 s on 16 vCPUs (AMD EPYC).", "rev-vdW-DF2 force constants of an adsorbate by finite differences in our DFT code, 6 runs (151 atoms): 2,831 to 4,101 s each on 16 vCPUs (AMD EPYC).", "r²SCAN+rVV10 single point on a slab in our DFT code, with a search for lower electronic states (151 atoms): 2,572 s on 32 vCPUs (Intel Xeon).", "optB88-vdW single point on a slab in our DFT code, with a search for lower electronic states (151 atoms): 516 s on 32 vCPUs (Intel Xeon).", "RPBE single point on a slab in our DFT code, with a search for lower electronic states (151 atoms): 315 s on 32 vCPUs (AMD EPYC)."]}